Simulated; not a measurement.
{"formula": "BaCu2AlSe4", "space_group": "I222", "property": "relaxed structure and formation energy", "method": {"name": "r²SCAN+rVV10", "program": "dft", "known_error": "On compounds with a large volume per atom in our tests, it missed measured formation enthalpies by 0.06 eV per atom and volumes by 1.7% on average. Its competing phases and elements may have used any of our builds. Put on one zero, their energies agreed within 0.13 meV per atom in nine of ten, but about one magnetic run in fifty ended in another state."}, "notes": ["DFT took every step of the relaxation. No distortion of lower symmetry was looked for, except any that an order of spins or orbitals brings, so the crystal may be unstable against one.", "The hull is built from a list of measured and predicted phases of these elements, in the same method. Most of those were relaxed by a learned potential and then loosely by DFT, which in a few left the potential's cell as it was.", "In our tests the cohesive energies of 22 transition metals missed by 0.4 eV per atom on average, and a compound carries its elements' errors in proportion.", "The states at the Fermi level are averaged over about 0.1 eV.", "The formation energy is relative to bcc Ba, fcc Cu, fcc Al and trigonal Se.", "Our list of phases has no other structure of this formula, so none was compared."], "values": {"formation_energy_eV_per_atom": -0.958, "energy_above_hull_meV_per_atom": 92, "cohesive_energy_eV_per_atom": 4.09, "band_gap_eV": 0.0, "states_at_fermi_level_per_eV_per_atom": 0.48, "unenhanced_sommerfeld_coefficient_mJ_per_K2_per_mol_of_atoms": 1.14, "density_g_per_cm3": 5.19, "volume_Å3_per_atom": 24.27, "magnetic_order": "none", "dimensions_of_bonding": 3, "is_polar": false, "nearest_neighbours_Å": {"Cu–Se": 2.33, "Al–Se": 2.38, "Ba–Se": 3.24}, "neighbours": {"Ba": "8 Se (4 at 3.24 and 4 at 3.35 Å) [BaSe₈ triangular dodecahedron]", "Cu": "4 Se (2 at 2.33 and 2 at 3.00 Å, the nearest two 178° apart) and 1 Cu at 2.63 Å [CuSe₄, with angles of 86, 93, 124 and 178°; 2 more Se at 3.54 Å]", "Al": "4 Se at 2.38 Å [AlSe₄ tetrahedron]", "Se": "2 Cu at 2.33 and 3.00 Å, 1 Al at 2.38 Å and 2 Ba at 3.24 and 3.35 Å"}, "shortest_distances_of_other_pairs_Å": {"Cu–Al": 3.54, "Ba–Cu": 3.86}, "lowest_mixture_of_other_formulas": [{"formula": "BaAl2Se4", "space_group": "Cccm", "share_of_atoms": 0.438, "formation_energy_eV_per_atom": -1.517, "structure_is_from": "the Materials Project"}, {"formula": "Cu3Se2", "space_group": "P-42_1m", "share_of_atoms": 0.312, "formation_energy_eV_per_atom": -0.182, "structure_is_from": "the Materials Project"}, {"formula": "BaCuSe2", "space_group": "P4/nmm", "share_of_atoms": 0.25, "formation_energy_eV_per_atom": -1.32, "structure_is_by_analogy": true}], "energy_above_that_mixture_meV_per_atom": 92, "lower_form_from_a_second_start": {"space_group": "I-42m", "cell": {"a": 6.726, "c": 8.362}, "sites": [["Ba", "2a", 0, 0, 0], ["Cu", "4d", 0, 0.5, 0.25], ["Al", "2b", 0, 0, 0.5], ["Se", "8i", 0.2007, 0.2007, 0.3291]]}}, "structure": {"cell": {"a": 6.582, "b": 7.252, "c": 8.135}, "sites": [["Ba", "2a", 0, 0, 0], ["Cu", "4j", 0, 0.5, 0.1617], ["Al", "2c", 0, 0, 0.5], ["Se", "8k", 0.2133, 0.1891, 0.3337]], "relaxed_in": "r²SCAN+rVV10", "before_relaxation": {"source": "a calculated one from the Alexandria database", "space_group": "I222", "cell": {"a": 6.628, "b": 7.438, "c": 8.329}, "sites": [["Ba", "2a", 0, 0, 0], ["Cu", "4j", 0, 0.5, 0.1574], ["Al", "2c", 0, 0, 0.5], ["Se", "8k", 0.2144, 0.1856, 0.3352]]}}, "notes_on_the_results": {"notes": ["Through its 8 Se, Ba shares edges with 8 Cu and 2 Al, and corners with 8 Ba and 4 Al. Through its 4 Se, Cu shares edges with 4 Ba, and corners with 4 Cu (Cu–Se–Cu 146°) and 4 Al. Through its 4 Se, Al shares edges with 2 Ba, and corners with 4 Ba and 8 Cu.", "Started from a learned potential's guess instead, DFT relaxes the crystal into another form, with space group I-42m and 23.64 Å³ per atom, which is 8 meV per atom lower, and which the energy above the hull doesn't count. That form is ferromagnetic, with moments of up to 0.06 μB within atomic spheres.", "Neighbours in that form: Ba has 8 Se (4 at 3.19 and 4 at 3.35 Å) [BaSe₈ triangular dodecahedron]. Cu has 4 Se at 2.51 Å [CuSe₄, with angles of 94 and 149°]. Al has 4 Se at 2.38 Å [AlSe₄ tetrahedron]. Se has 1 Al at 2.38 Å, 2 Cu at 2.51 Å and 2 Ba at 3.19 and 3.35 Å. The shortest Ba–Cu distance is 3.96 Å and Cu–Al 3.96 Å.", "The other values and the later notes are of the crystal, and not of that form.", "No lower state came from starting with parallel or opposed spins."]}, "run_times": {"relaxation_and_ground_state": ["The learned potential PET-MAD, first guess at the structure, which DFT may not use (8 atoms): 15 s on 4 vCPUs (Intel Xeon).", "r²SCAN+rVV10 single point, 10 runs (8 atoms): from 11 s (45 k-points, spin-polarised) to 34 s (192 k-points, spin-polarised, light settings) on 4 vCPUs, summing to 3.0 min.", "r²SCAN+rVV10 single point, 11 runs: from 10 s (8 atoms, 500 k-points) to 35 s (8 atoms, 192 k-points, spin-polarised, light settings) on 16 vCPUs (AMD EPYC), summing to 3.6 min.", "r²SCAN+rVV10 relaxation, 9 runs (8 atoms): from 9 s (96 k-points, 5 steps) to 49 s (8×8×8 k-mesh, spin-polarised, 6 steps) on 16 vCPUs (AMD EPYC), summing to 3.5 min.", "r²SCAN+rVV10 single point with band energies (8 atoms, 6×6×6 k-mesh, bands at 188 k-points): 19 s on 16 vCPUs (AMD EPYC).", "Together these used 2.2 vCPU-hours."]}}